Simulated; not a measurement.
{"formula": "TlPbNpBr6", "space_group": "P-31c", "property": "electric field gradients and quadrupole couplings", "method": {"name": "r²SCAN+U (U = 1 eV on Np)", "program": "dft", "known_error": "In our tests on 74 crystals, none a known magnet or with a U, 83 quadrupole couplings lay typically 10% from the measured ones, but small ones can be far off, and in four salts with nearly degenerate d orbitals Fe's Mössbauer splittings were mostly 1.6 to 3 times too large."}, "notes": ["The gradients are for atoms at rest. Vzz is the tensor's principal value of largest size. A coupling is the size of eQVzz/h, for the isotope's tabulated quadrupole moment Q (Stone, IAEA, INDC(NDS)-0833, 2021).", "Spin–orbit coupling is left out, which can move the gradients at and beside Tl, Pb and Np. In our tests it moved some heavy elements' by next to nothing, and Bi's in Bi₂Se₃ by over half.", "We haven't compared a gradient at Tl and Pb with measurement, so the known error doesn't cover it.", "The gradients are those of the magnetic state, whose order, uneven filling of the orbitals or slight distortion can give a site a gradient or an asymmetry that the structure's symmetry forbids. Where it makes a site's atoms differ, the largest is given. An NQR line leaves out the hyperfine field of that order, which would split it.", "The remaining notes are on the crystal's structure and ground state.", "The ground state's moments on neptunium are the spins alone, without the orbital moments that spin–orbit coupling brings. The real moments on neptunium, and their order, may be quite different, or they may vanish.", "With spin–orbit coupling a gap in r²SCAN+U is usually too narrow, so it needn't be nearer the real one than the gap without.", "r²SCAN+U can choose the wrong magnetic order, or give one to a crystal that really has none."], "caution": "The crystal's structure or ground state is in some doubt; see the notes after the results.", "structure": {"cell": {"a": 7.762, "c": 13.777}, "sites": [["Tl", "2b", 0, 0, 0], ["Pb", "2c", "1/3", "2/3", 0.25], ["Np", "2d", "2/3", "1/3", 0.25], ["Br", "12i", 0.0111, 0.3673, 0.631]], "relaxed_in": "r²SCAN+U (U = 1 eV on Np)", "starting_structure": "a calculated one from the Alexandria database"}, "values": {"sites": {"Tl": {"Vzz_1e21_V_per_m2": 1.15, "asymmetry": 0.0}, "Pb": {"Vzz_1e21_V_per_m2": 3.68, "asymmetry": 0.0}, "Np": {"Vzz_1e21_V_per_m2": null}, "Br": {"Vzz_1e21_V_per_m2": -11.1, "asymmetry": 0.44, "Vzz_axis": "at 84° to its shortest bond (to Np)", "isotope": "79Br", "quadrupole_coupling_size_MHz": 82.7, "highest_NQR_line_MHz": 42.6}}}, "ground_state": {"method": "r²SCAN+U", "program": "dft", "energy_above_hull_meV_per_atom": 38, "magnetic_order": "ferromagnetic", "kind_of_order_is_decided_in_this_method": false}, "notes_on_the_results": {"notes": ["In 10²¹ V/m², Vzz comes out as +8.16 (asymmetry 0.00) at Np. That isn't given as a value, since the f shell may be partly filled, and this calculation can't be relied on for which of its orbitals are filled.", "By Löwdin's projections, Br's p orbital along the axis of Vzz holds 1.88 electrons, and the two across it 1.75 each on average. These counts move charge from anions to cations, so they compare only between sites with like neighbours, and to about 0.03 electron. In our tests an imbalance of under 0.2 electron followed the gradient poorly.", "The remaining notes are on the crystal's structure and ground state.", "The magnetic order is undecided, since the lowest states are too close to rank with confidence. The spins lie 7.8 Å or more apart and hardly couple, so they would be paramagnetic at all but the lowest temperatures.", "The electrons with a U may settle in several states, and this is the lowest that a search found in this cell."]}, "run_times": {"this_property": ["r²SCAN+U single point with electric field gradients (18 atoms, 75 k-points, spin-polarised): 62 s on 16 vCPUs (Intel Xeon).", "r²SCAN+U single point (18 atoms, 75 k-points, spin-polarised): 38 s on 16 vCPUs (Intel Xeon).", "Together these used 27 vCPU-minutes."]}}